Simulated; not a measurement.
{"formula": "ThC2", "space_group": "C2/c", "property": "cell", "units": {"volume": "Å³ per atom", "a": "Å", "b": "Å", "c": "Å", "β": "degrees"}, "notes": ["A calculated cell leaves out zero-point and thermal expansion, unless its method names them.", "The starting structure is a calculated one from the Materials Project, with 6 atoms in the primitive cell.", "A method without structure_from relaxed the crystal itself. Its time sums all of its runs on this crystal, with any search of magnetic orders. A method with structure_from starts from that ground state, whose runs its time leaves out, and so does one with relaxed_again_from, which then relaxes the crystal by its own method. Runs on elements and free atoms, which many crystals share, are mostly left out too. Machines differ, so like runs' times can differ severalfold. K-points are counted before symmetry."], "calculated": {"learned potentials": [{"method": "MACE-MPA-0 (a learned potential that was trained on PBE), at its own relaxed structure and not DFT's", "program": "UPET 0.3.1; MACE 0.3.16; ASE 3.30", "calculation": "a look by learned potentials", "values": {"volume": 15.81}, "vCPU_hours": 0.2, "longest_run": "The learned potentials MACE-MPA-0, PET-MAD, PET-OMat and PET-OMATPES, relaxation in each (6 atoms): 35 s on 4 vCPUs (AMD EPYC)", "time_is_shared_with": ["PET-MAD", "PET-OMATPES", "PET-OMat"]}, {"method": "PET-MAD (a learned potential that was trained on r²SCAN), at its own relaxed structure and not DFT's", "program": "UPET 0.3.1; MACE 0.3.16; ASE 3.30", "calculation": "a look by learned potentials", "values": {"volume": 15.24}, "vCPU_hours": 0.2, "longest_run": "The learned potentials MACE-MPA-0, PET-MAD, PET-OMat and PET-OMATPES, relaxation in each (6 atoms): 35 s on 4 vCPUs (AMD EPYC)", "time_is_shared_with": ["PET-OMATPES", "PET-OMat", "MACE-MPA-0"]}, {"method": "PET-OMat (a learned potential that was trained on PBE), at its own relaxed structure and not DFT's", "program": "UPET 0.3.1; MACE 0.3.16; ASE 3.30", "calculation": "a look by learned potentials", "values": {"volume": 15.65}, "vCPU_hours": 0.2, "longest_run": "The learned potentials MACE-MPA-0, PET-MAD, PET-OMat and PET-OMATPES, relaxation in each (6 atoms): 35 s on 4 vCPUs (AMD EPYC)", "time_is_shared_with": ["PET-MAD", "PET-OMATPES", "MACE-MPA-0"]}, {"method": "PET-OMATPES (a learned potential that was trained on r²SCAN), at its own relaxed structure and not DFT's", "program": "UPET 0.3.1; MACE 0.3.16; ASE 3.30", "calculation": "a look by learned potentials", "values": {"volume": 15.57}, "vCPU_hours": 0.2, "longest_run": "The learned potentials MACE-MPA-0, PET-MAD, PET-OMat and PET-OMATPES, relaxation in each (6 atoms): 35 s on 4 vCPUs (AMD EPYC)", "time_is_shared_with": ["PET-MAD", "PET-OMat", "MACE-MPA-0"]}], "the local density approximation": [{"method": "LDA", "program": "our DFT code", "values": {"volume": 14.84, "a": 6.616, "b": 4.199, "c": 6.603, "β": 103.91}, "vCPU_hours": 0.13, "longest_run": "Our DFT code, LDA relaxation (6 atoms, 486 k-points, 7 steps): 11 s on 4 vCPUs (AMD EPYC)"}], "GGAs": [{"method": "AM05", "program": "VASP 6.6.1", "values": {"volume": 15.09, "a": 6.662, "b": 4.218, "c": 6.634, "β": 103.7}}, {"method": "BLYP", "program": "our DFT code", "values": {"volume": 16.48, "a": 6.833, "b": 4.327, "c": 6.874, "β": 103.34}, "vCPU_hours": 0.15, "longest_run": "Our DFT code, BLYP relaxation (6 atoms, 864 k-points, 5 steps): 10 s on 16 vCPUs (Intel Xeon)"}, {"method": "PBE", "program": "VASP 6.6.1", "values": {"volume": 15.64, "a": 6.736, "b": 4.264, "c": 6.722, "β": 103.58}}, {"method": "PBE", "program": "our DFT code", "values": {"volume": 15.62, "a": 6.724, "b": 4.256, "c": 6.736, "β": 103.57}, "vCPU_hours": 0.2, "longest_run": "Our DFT code, PBE relaxation (6 atoms, 1,014 k-points, 6 steps): 17 s on 16 vCPUs (Intel Xeon)"}, {"method": "PBEsol", "program": "our DFT code", "values": {"volume": 15.09, "a": 6.649, "b": 4.22, "c": 6.648, "β": 103.84}, "vCPU_hours": 0.19, "longest_run": "Our DFT code, PBEsol single point (6 atoms, 1,014 k-points): 18 s on 4 vCPUs (Intel Xeon)"}, {"method": "PBEsol", "program": "VASP 6.6.1", "values": {"volume": 15.13, "a": 6.664, "b": 4.221, "c": 6.643, "β": 103.79}}, {"method": "revPBE", "program": "our DFT code", "values": {"volume": 15.83, "a": 6.752, "b": 4.272, "c": 6.771, "β": 103.4}, "vCPU_hours": 0.18, "longest_run": "Our DFT code, revPBE relaxation (6 atoms, 1,014 k-points, 6 steps): 16 s on 16 vCPUs (AMD EPYC)"}, {"method": "RPBE", "program": "our DFT code", "values": {"volume": 15.92, "a": 6.759, "b": 4.284, "c": 6.784, "β": 103.44}, "vCPU_hours": 0.15, "longest_run": "Our DFT code, RPBE single point (6 atoms, 384 k-points, light settings): 10 s on 4 vCPUs (Intel Xeon)"}], "GGAs with dispersion forces": [{"method": "BEEF-vdW", "program": "VASP 6.6.1", "values": {"volume": 15.76, "a": 6.761, "b": 4.267, "c": 6.742, "β": 103.53}}, {"method": "optB86b-vdW", "program": "VASP 6.6.1", "values": {"volume": 15.4, "a": 6.705, "b": 4.241, "c": 6.692, "β": 103.86}}, {"method": "optB88-vdW", "program": "VASP 6.6.1", "values": {"volume": 15.66, "a": 6.741, "b": 4.263, "c": 6.735, "β": 103.85}}, {"method": "rev-vdW-DF2", "program": "VASP 6.6.1", "values": {"volume": 15.42, "a": 6.709, "b": 4.243, "c": 6.694, "β": 103.87}}, {"method": "rVV10", "program": "VASP 6.6.1", "values": {"volume": 16.09, "a": 6.813, "b": 4.282, "c": 6.806, "β": 103.43}}, {"method": "vdW-DF-cx", "program": "VASP 6.6.1", "values": {"volume": 15.22, "a": 6.681, "b": 4.226, "c": 6.664, "β": 103.88}}, {"method": "vdW-DF2", "program": "VASP 6.6.1", "values": {"volume": 16.88, "a": 6.917, "b": 4.333, "c": 6.942, "β": 103.17}}, {"method": "vdW-DF3-opt2", "program": "VASP 6.6.1", "values": {"volume": 15.36, "a": 6.702, "b": 4.239, "c": 6.684, "β": 103.89}}], "meta-GGAs": [{"method": "LAK", "program": "VASP 6.6.1", "values": {"volume": 16.22, "a": 6.814, "b": 4.288, "c": 6.825, "β": 102.62}}, {"method": "MS2", "program": "VASP 6.6.1", "values": {"volume": 15.31, "a": 6.719, "b": 4.221, "c": 6.662, "β": 103.55}}, {"method": "OFR2", "program": "VASP 6.6.1", "values": {"volume": 15.31, "a": 6.683, "b": 4.228, "c": 6.689, "β": 103.63}}, {"method": "revTPSS", "program": "VASP 6.6.1", "values": {"volume": 15.39, "a": 6.722, "b": 4.238, "c": 6.675, "β": 103.84}}, {"method": "r²SCAN", "program": "our DFT code", "values": {"volume": 15.67, "a": 6.732, "b": 4.255, "c": 6.749, "β": 103.49}, "vCPU_hours": 0.2, "longest_run": "Our DFT code, r²SCAN relaxation (6 atoms, 1,014 k-points, 6 steps): 11 s on 16 vCPUs (AMD EPYC)"}, {"method": "r²SCAN", "program": "VASP 6.6.1", "values": {"volume": 15.68, "a": 6.743, "b": 4.251, "c": 6.744, "β": 103.31}}, {"method": "r²SCAN+D4", "program": "our DFT code", "values": {"volume": 15.53, "a": 6.713, "b": 4.244, "c": 6.728, "β": 103.58}, "vCPU_hours": 0.23, "longest_run": "Our DFT code, r²SCAN+D4 single point (6 atoms, 1,014 k-points): 22 s on 4 vCPUs (Intel Xeon)"}, {"method": "r²SCAN+rVV10", "program": "our DFT code", "values": {"volume": 15.51, "a": 6.711, "b": 4.243, "c": 6.725, "β": 103.67}, "vCPU_hours": 0.18, "H100_GPU_hours": 0.0011, "longest_run": "Our DFT code, r²SCAN+rVV10 single point with band energies (6 atoms, 500 k-points, bands at 649 k-points): 42 s on 4 vCPUs (Intel Xeon)"}, {"method": "r²SCAN-L", "program": "VASP 6.6.1", "values": {"volume": 15.64, "a": 6.737, "b": 4.249, "c": 6.742, "β": 103.49}}, {"method": "SCAN", "program": "VASP 6.6.1", "values": {"volume": 15.56, "a": 6.729, "b": 4.24, "c": 6.725, "β": 103.38}}], "hybrid functionals": [{"method": "B3LYP", "program": "our DFT code", "values": {"volume": 16.18, "a": 6.848, "b": 4.239, "c": 6.852, "β": 102.49}, "vCPU_hours": 0.74, "longest_run": "Our DFT code, B3LYP relaxation (6 atoms, 147 k-points, 6 steps): 2.2 min on 16 vCPUs (AMD EPYC)"}, {"method": "HSE06", "program": "our DFT code", "values": {"volume": 15.46, "a": 6.756, "b": 4.182, "c": 6.73, "β": 102.76}, "vCPU_hours": 1.1, "longest_run": "Our DFT code, HSE06 relaxation (6 atoms, 147 k-points, 6 steps): 3.3 min on 16 vCPUs (Intel Xeon)"}, {"method": "HSE06", "program": "VASP 6.6.1", "values": {"volume": 15.44, "a": 6.684, "b": 4.231, "c": 6.733, "β": 103.29}}, {"method": "HSE06+D3", "program": "our DFT code", "values": {"volume": 14.96, "a": 6.692, "b": 4.14, "c": 6.652, "β": 103.02}, "vCPU_hours": 0.88, "H100_GPU_hours": 0.0011, "longest_run": "Our DFT code, HSE06+D3 relaxation (6 atoms, 147 k-points, 6 steps): 2.8 min on 16 vCPUs (AMD EPYC)"}, {"method": "HSEsol", "program": "our DFT code", "values": {"volume": 15.15, "a": 6.715, "b": 4.16, "c": 6.677, "β": 102.88}, "vCPU_hours": 1.3, "longest_run": "Our DFT code, HSEsol relaxation (6 atoms, 147 k-points, 7 steps): 4.5 min on 16 vCPUs (AMD EPYC)"}, {"method": "PBE0", "program": "our DFT code", "values": {"volume": 15.47, "a": 6.763, "b": 4.179, "c": 6.732, "β": 102.63}, "vCPU_hours": 1.0, "longest_run": "Our DFT code, PBE0 relaxation (6 atoms, 147 k-points, 6 steps): 3.3 min on 16 vCPUs (AMD EPYC)"}, {"method": "r²SCAN0", "program": "our DFT code", "values": {"volume": 15.57, "a": 6.772, "b": 4.187, "c": 6.753, "β": 102.63}, "vCPU_hours": 0.73, "longest_run": "Our DFT code, r²SCAN0 relaxation (6 atoms, 147 k-points, 6 steps): 2.2 min on 16 vCPUs (AMD EPYC)"}, {"method": "r²SCANh", "program": "our DFT code", "values": {"volume": 15.63, "a": 6.774, "b": 4.2, "c": 6.76, "β": 102.78}, "vCPU_hours": 0.67, "longest_run": "Our DFT code, r²SCANh relaxation (6 atoms, 147 k-points, 6 steps): 2.0 min on 16 vCPUs (AMD EPYC)"}]}, "without_a_value": [{"methods": ["revPBE+D3 in our DFT code"]}, {"methods": ["r²SCAN+D3 in our DFT code"]}, {"methods": ["r²SCAN in ABINIT"], "why": "Our set-up doesn't run it."}, {"methods": ["PBE+D3 in our DFT code"]}]}